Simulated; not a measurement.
{"formula": "Sm3FeGaS7", "space_group": "P6_3", "property": "magnetic ground state among collinear orders", "method": {"name": "r²SCAN", "program": "our DFT code", "known_error": "On insulators without a U in our tests, it told rightly whether a magnet has a net moment or is an antiferromagnet in 124 of 135, missed measured ordered moments by 0.4 μB on average, and gave an order to 9 of 22 that really have none. Its competing phases and elements may have used one too. Put on one zero, their energies agreed within 0.13 meV per atom in nine of ten, but about one magnetic run in fifty ended in another state."}, "notes": ["The moments are spins alone, and a site's is that within a sphere whose radius is about 0.4 of its atom's shortest bond.", "Sm is calculated as trivalent, with its 4f electrons held in the core, so their moment and levels are left out. Its PAW file is pslibrary's, regenerated with an added f projector that was set by agreement with VASP.", "Sm's empty 4f level may really lie below the conduction band, and narrow the gap."], "caution": "Some of these results are doubtful; see the notes after them.", "structure": {"cell": {"a": 9.796, "c": 6.172}, "sites": [["Sm", "6c", 0.1539, 0.3767, 0], ["Fe", "2a", 0, 0, 0.1801], ["Ga", "2b", "1/3", "2/3", 0.5766], ["S", "2b", "1/3", "2/3", 0.2131], ["S", "6c", 0.091, 0.5696, 0.7285], ["S", "6c", 0.0993, 0.2348, 0.4204]], "relaxed_in": "r²SCAN", "starting_structure": "a measured one from the Crystallography Open Database"}, "values": {"magnetic_order_without_4f_moments": "antiferromagnetic", "kind_of_order_is_decided_in_this_method": true, "net_moment_without_4f_moments_μB_per_formula_unit": 0.0, "site_moments_without_4f_moments_μB": {"Fe": [3.34, -3.34]}, "list_of_orders_from_another_structure_or_filling": [{"order": "the ground state's order (spins opposed in all of the Fe–Fe pairs at 3.09 Å, none at 9.75 Å and none at 9.80 Å)", "energy_meV_per_magnetic_atom": -63}, {"order": "spins opposed in all of the Fe–Fe pairs at 3.09 Å, none at 9.75 Å and all at 9.80 Å", "energy_meV_per_magnetic_atom": -63}, {"order": "spins opposed in half of the Fe–Fe pairs at 3.09 Å, all at 9.75 Å and all at 9.80 Å", "energy_meV_per_magnetic_atom": -28}, {"order": "spins opposed in none of the Fe–Fe pairs at 3.09 Å, all at 9.75 Å and none at 9.80 Å", "energy_meV_per_magnetic_atom": -1.0}, {"order": "parallel spins", "energy_meV_per_magnetic_atom": 0}]}, "ground_state": {"method": "r²SCAN", "program": "our DFT code", "energy_above_hull_meV_per_atom": 3}, "notes_on_the_results": {"notes": ["By their coarse meshes of k-points, the list's energies can be several meV off.", "The runs in the list of orders had another structure, spin state or filling of the orbitals than the ground state, so their energies don't measure the coupling of its spins.", "Spins are opposed in all of the Fe–Fe pairs at 3.09 Å. The spins form alternating (001) layers, 3.1 Å apart.", "This is the lowest state found from 16 collinear starts. The list's distances and energies, per Fe, are from rougher runs with fewer k-points, on one structure close to the final one. With the two compared states relaxed and with the full k-points, this state lies 55 meV per Fe below parallel spins.", "Parallel spins gain 163 meV per Fe on leaving the crystal's symmetry, under which the electrons share a degenerate level's orbitals equally. That comes from filling some of those orbitals rather than others, together with the distortion, and mostly from the filling if the atoms hardly move. The comparison of the orders allows for it.", "A distortion to a lower symmetry strains the crystal by up to 0.5% and shifts atoms by up to 0.04 Å, which is averaged out in the structure that is given. Before that averaging, Fe has 6 S at 2.47 to 2.57 Å.", "Without a U, the gap in r²SCAN of a compound with moments on an open d shell can be several times too narrow."]}}